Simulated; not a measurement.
{"formula": "Zn3In2S6", "space_group": "P3m1", "property": "an insulator's gap by GW with its levels iterated, and r²SCAN's screening held", "method": {"name": "evGW₀, starting from the crystal as relaxed in r²SCAN+rVV10", "program": "VASP 6.6.1; our DFT code", "as_run": ["evGW₀, by VASP on top of our DFT code's G₀W₀, on the structure that r²SCAN+rVV10 relaxed in our DFT code, without spin–orbit coupling or phonons. The levels in G are iterated, while the orbitals and the screening stay r²SCAN's."], "by_quantity": ["band gap, least direct gap: evGW₀"], "in_general": "The quasiparticle levels are put back into the Green's function until they reproduce themselves, while the orbitals and the screening stay r²SCAN's. That suits s and p semiconductors, and fails where r²SCAN's bands are poor. Spin–orbit coupling and phonons are left out. On nine simple solids it missed measured gaps, with phonons' effect removed, by 0.1 eV on average and 0.4 at worst. Our DFT code calculates the first step and VASP the further cycles. Our own scripts extrapolate the first step in plane waves and k-points, add the cycles' change, and interpolate onto denser bands."}, "notes": ["evGW₀, by VASP on top of our DFT code's G₀W₀, on the structure that r²SCAN+rVV10 relaxed in our DFT code, without spin–orbit coupling or phonons. The levels in G are iterated, while the orbitals and the screening stay r²SCAN's."], "structure": {"cell": {"a": 3.859, "c": 18.157}, "sites": [["Zn", "1a", 0, 0, 0], ["Zn", "1a", 0, 0, 0.4221], ["Zn", "1b", "1/3", "2/3", 0.5892], ["In", "1b", "1/3", "2/3", 0.1845], ["In", "1c", "2/3", "1/3", 0.7957], ["S", "1a", 0, 0, 0.2401], ["S", "1a", 0, 0, 0.556], ["S", "1a", 0, 0, 0.8764], ["S", "1b", "1/3", "2/3", 0.0461], ["S", "1b", "1/3", "2/3", 0.3847], ["S", "1b", "1/3", "2/3", 0.7232]], "relaxed_in": "r²SCAN+rVV10", "starting_structure": "a calculated one from the Materials Project"}, "values": {"band_gap_by_evGW₀_in_eV": 1.18, "least_direct_gap_by_evGW₀_in_eV": 1.18}, "notes_on_the_results": {"notes": ["Band gap by evGW₀: 1.18 eV, direct, at Γ.", "Between the two edge states r²SCAN gives a gap of 0.33 eV, one step of GW from it gives 1.04 and evGW₀ gives 1.18.", "One step keeps only the share Z of the correction, 0.73 at the top and 0.76 at the bottom, and iterating the levels restores part of the rest.", "Convergence: the first step is our DFT code's, extrapolated in its k-mesh and basis, with a remainder that is fitted to higher cutoffs in small cells. What the cycles add to it is VASP's, on 16 k-points with the screening cut off at 100 eV. The numerical error is about ±0.10 eV, its largest part from the first step's extrapolations.", "Spin–orbit coupling changes r²SCAN's gap by under 0.02 eV, which isn't included."], "on_the_method": {"caveats": ["The numerical error is about ±0.10 eV, its largest part from the first step's extrapolations."], "uncertainty_of_the_calculation": {"band gap": "0.1 eV"}}}, "run_times": {"this_calculation": ["Our DFT code, G₀W₀@r²SCAN quasiparticle energies with their ground state, 4 runs (11 atoms): from 11 s (4 k-points, 581 bands, 100 eV screening cutoff) to 73 s (36 k-points, 581 bands, 100 eV screening cutoff) on 4 vCPUs (Intel Xeon), summing to 2.2 min.", "Our DFT code, G₀W₀@r²SCAN quasiparticle energies with their ground state, 2 runs (11 atoms): 32 s (72 k-points, 581 bands, 100 eV screening cutoff) and 77 s (4 k-points, 2,298 bands, 260 eV screening cutoff) on 16 vCPUs.", "Our DFT code, G₀W₀@r²SCAN quasiparticle energies with their ground state (11 atoms, 200 k-points, 581 bands, 100 eV screening cutoff): 81 s on 60 vCPUs (AMD EPYC).", "Our DFT code, r²SCAN+rVV10 single point with band energies, 2 runs (11 atoms, 144 k-points): 13 s (bands at 13 k-points) and 14 s (bands at 24 k-points) on 4 vCPUs (Intel Xeon).", "Our DFT code, r²SCAN single point, 2 runs (11 atoms): 10 s (36 k-points) and 13 s (200 k-points) on 4 vCPUs (Intel Xeon).", "Our DFT code, r²SCAN single point with band energies (11 atoms, 144 k-points, bands at 79 k-points): 7 s on 16 vCPUs (AMD EPYC).", "Our DFT code, r²SCAN single point with band energies (11 atoms, 144 k-points, bands at 12 k-points): 13 s on 4 vCPUs (Intel Xeon).", "Our DFT code, r²SCAN+SOC single point with band energies (11 atoms, 98 k-points, with a search for the band edges over many further k-points): 8 s on 16 vCPUs (AMD EPYC)."]}}